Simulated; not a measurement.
{"formula": "NaCa2MnCl8", "space_group": "P2/m", "property": "band gap", "method": {"name": "HSE06, without phonons or spin–orbit coupling", "program": "dft", "known_error": "In our tests on 44 magnetic insulators of 3d metals, HSE06 missed the measured gap, mostly an edge of absorption, by 0.7 eV on average, and was usually too wide."}, "notes": ["Whether the gap is direct is judged in the zone of the magnetic cell, which is twice as large as the crystal's primitive cell and folds its bands.", "The remaining notes are on the crystal's structure and ground state.", "r²SCAN+U+rVV10 can choose the wrong magnetic order, or give one to a crystal that really has none."], "structure": {"cell": {"a": 5.941, "b": 7.94, "c": 6.427, "beta": 91.32}, "sites": [["Na", "1a", 0, 0, 0], ["Ca", "2l", 0.5, 0.2549, 0.5], ["Mn", "1b", 0, 0.5, 0], ["Cl", "2m", 0.2726, 0, 0.6697], ["Cl", "2n", 0.2441, 0.5, 0.6651], ["Cl", "4o", 0.2277, 0.2891, 0.1403]], "relaxed_in": "r²SCAN+U+rVV10 (U = 1.7 eV on Mn)", "starting_structure": "a calculated one from the Alexandria database"}, "values": {"band_gap_eV": 2.14, "gap_type": "direct", "least_direct_gap_eV": 2.14, "sizes_of_the_largest_moments_within_atomic_spheres_μB": {"Mn": 3.77}}, "ground_state": {"method": "r²SCAN+U+rVV10", "program": "dft", "energy_above_hull_meV_per_atom": 40, "band_gap_eV": 1.05, "magnetic_order": "antiferromagnetic"}, "run_times": {"this_property": ["HSE06 single point with band energies (24 atoms, 18 k-points, bands at 8 k-points, spin-polarised): 46 s on 32 vCPUs (Intel Xeon)."]}}